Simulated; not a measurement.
{"formula": "Ba2PuO5", "space_group": "C2/c", "property": "orbital make-up of the electronic states", "method": {"name": "r²SCAN+U (U = 1 eV on Pu), with Löwdin's projections of the states", "program": "dft", "known_error": "We haven't tested it with a U on an f shell, and without a U another choice of orbitals often changes a share by 10 to 60% of itself, and typically moves a centre by 0.1 eV, or by 0.3 for an early metal's d and 0.7 for a metal's p."}, "notes": ["The DFT code projects the states on free atoms' orbitals, made orthogonal by Löwdin's method, and our own script averages over energy, so counts and shares are approximate.", "A shell's centre is the mean energy of the middle 80% of its filled states, over all its element's atoms, and its marks are the means around their 10% and 90% points. Its count includes its share of the bonds, so a formally empty shell has one too.", "What a shell has below the lowest energy that is counted, as in the 2s bands of N, O and F, is left out, so its count can be short.", "Energies are from the valence-band top, and states are counted down to −12 eV, or −17 for Ba 5p. A shell may have gaps between its marks, so its centre is a mean and needn't be a level. Weight in a distant band can pull a mark far out, and the centre too.", "The U lowers the filled states of the shell that it acts on and raises the empty ones, so these figures depend on its size.", "In reality the 5f states of Pu are much changed by spin–orbit coupling and by correlation, which are left out, so their figures are only a rough guide.", "The shares of the highest filled and the lowest empty state are means over any states that are degenerate with them. Those within 0.3 eV can differ, since a flatter band nearby can outweigh that state.", "The rest of the states lies in shells that aren't named, such as most elements' outer s, or in no orbital, as between the atoms. Most metals' empty p shells aren't projected on, so their neighbours' counts and shares take in part of that weight.", "The empty d shell of Ba is projected on for the shares, and not for the counts.", "The d shells of Ba and Pu are wide enough to take in part of the neighbours' states, so their weight in the filled states can be too high.", "These states are calculated without spin–orbit coupling, which would split Ba 5p.", "The remaining notes are on the crystal's structure and ground state.", "With spin–orbit coupling a gap in r²SCAN+U is usually too narrow, so it needn't be nearer the real one than the gap without.", "r²SCAN+U can choose the wrong magnetic order, or give one to a crystal that really has none."], "caution": "The crystal's structure or ground state is in some doubt; see the notes after the results.", "values": {"filled_shells": {"Ba 5p": {"electrons_per_atom": 5.9, "centre_eV": -11.16, "lower_mark_eV": -11.6, "upper_mark_eV": -10.0}, "Pu 6d": {"electrons_per_atom": 1.6, "centre_eV": -3.41, "lower_mark_eV": -5.2, "upper_mark_eV": -2.5}, "Pu 5f": {"electrons_per_atom": 4.7, "centre_eV": -1.98, "lower_mark_eV": -3.1, "upper_mark_eV": -0.5}, "O 2p": {"electrons_per_atom": 4.8, "centre_eV": -2.41, "lower_mark_eV": -3.8, "upper_mark_eV": -1.1}}, "shares_within_0.3_eV_of_the_valence_band_top_percent": {"Pu 5f": 55, "O 2p": 39, "Ba 5d": 3, "the rest": 3}, "shares_within_0.3_eV_of_the_conduction_band_bottom_percent": {"Pu 5f": 78, "O 2p": 17, "Ba 5d": 2, "the rest": 2}, "shares_of_the_highest_filled_state_percent": {"Pu 5f": 53, "O 2p": 42, "Ba 5d": 3, "the rest": 3}, "shares_of_the_lowest_empty_state_percent": {"Pu 5f": 82, "O 2p": 14, "Ba 5d": 2, "the rest": 2}}, "structure": {"cell": {"a": 12.141, "b": 5.948, "c": 8.453, "beta": 109.58}, "sites": [["Ba", "8f", 0.1656, 0.4618, 0.3306], ["Pu", "4a", 0, 0, 0], ["O", "4e", 0, 0.118, 0.25], ["O", "8f", 0.128, 0.2153, 0.0316], ["O", "8f", 0.1295, 0.2369, 0.5937]], "relaxed_in": "r²SCAN+U (U = 1 eV on Pu)", "starting_structure": "a calculated one from the Alexandria database"}, "ground_state": {"method": "r²SCAN+U", "program": "dft", "energy_above_hull_meV_per_atom": 0, "magnetic_order": "antiferromagnetic", "kind_of_order_is_decided_in_this_method": false}, "notes_on_the_results": {"notes": ["The highest energy at which Ba 5p holds most of the states is −10.74 eV, and the next band begins 6.50 eV above that.", "The remaining notes are on the crystal's structure and ground state.", "The ground state's moments on plutonium are the spins alone, without the orbital moments that spin–orbit coupling brings. The real moments on plutonium, and their order, may be quite different, or they may vanish.", "The magnetic order is undecided, since the lowest states are too close to rank with confidence.", "The gap depends on the order: in r²SCAN+U and on the same k-points, another state, with a net moment of 2.0 μB per formula unit, has a gap that is 0.11 eV narrower.", "The electrons with a U may settle in several states, and this is the lowest that a search found in this cell.", "The ground state's band edges weren't searched for again with spin–orbit coupling, so its gap with that may be too wide."]}, "run_times": {"this_property": ["r²SCAN+U single point with density of states, 2 runs (32 atoms, 48 k-points, 378-point k-mesh for the density of states, spin-polarised): 3.0 to 6.9 min each on 16 vCPUs.", "Of these, the runs added for the analysis of the shells (methods run: r²SCAN+U) used 1.8 vCPU-hours.", "Of these, the runs added for the analysis of the band edges (methods run: r²SCAN+U) used 48 vCPU-minutes.", "A calculation may also rest on runs that weren't added for it."]}}